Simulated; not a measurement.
{"series": "on bare Rh(111): first HL dissociates at a bond to H; and in this step the two parts join again and leave", "what_changes": "the ligand L", "about": "These values are gathered from the members' own records, and the series may have further members that aren't given here. A pair of members is compared in the methods that have both. The methods disagree on it if two put it in opposite orders, each by more than any stated margin, and it's otherwise too close to tell if one is within that margin. Signs are counted likewise. A percentage is null where the mean size is within the margin. Agreement between methods doesn't show that they're right.", "quantities": [{"quantity": "the barrier from the lowest earlier minimum on the surface to the saddle, in eV", "methods_and_checks": ["Plane-wave PAW DFT on slabs in the DFT code, with no zero-point terms. A learned potential proposed the structures, r²SCAN+rVV10 converged them, and any other method is a single point on those. Too few measurements were found to check this sort of step. Against the barrier to H₂'s desorption from Cu(111), derived from experiments, r²SCAN+rVV10 was 0.10 eV too high (11% of its size). On the same structures the error was 0.01 eV (1%) in rev-vdW-DF2, 0.01 eV (1%) in RPBE. The methods' agreement is therefore also counted without them."], "members": [{"member": "Br", "note": "Only a part of the step has a saddle."}, {"member": "Cl", "note": "Its own record lists a doubt.", "r²SCAN+rVV10": 1.69, "rev-vdW-DF2": 1.5, "RPBE": 1.27}, {"member": "Cp", "note": "Its own record lists a doubt.", "r²SCAN+rVV10": 0.95, "rev-vdW-DF2": 0.9, "RPBE": 0.86}, {"member": "Et", "note": "Its own record lists a doubt.", "r²SCAN+rVV10": 0.6, "rev-vdW-DF2": 0.51, "RPBE": 0.32}, {"member": "F", "note": "Its own record lists a doubt.", "r²SCAN+rVV10": 0.96, "rev-vdW-DF2": 0.76, "RPBE": 0.65}, {"member": "Me", "note": "Its own record lists a doubt.", "r²SCAN+rVV10": 0.64, "rev-vdW-DF2": 0.54, "RPBE": 0.38}, {"member": "NMe₂", "note": "Its own record lists a doubt.", "r²SCAN+rVV10": 1.25, "rev-vdW-DF2": 1.1, "RPBE": 0.93}, {"member": "OMe", "note": "Its own record lists a doubt.", "r²SCAN+rVV10": 1.09, "rev-vdW-DF2": 0.96, "RPBE": 0.84}], "agreement": {"margin": 0.03, "rev-vdW-DF2 against r²SCAN+rVV10": {"on_each_member's_sign": {"agree": 7, "disagree": 0}, "on_each_pair's_order": {"agree": 19, "disagree": 0, "too_close_to_tell": 2}, "mean_difference": -0.13, "mean_absolute_difference_as_percent_of_the_mean_size": 12.7, "mean_absolute_difference_in_changes_between_members_as_percent_of_their_mean_size": 15.1}, "RPBE against r²SCAN+rVV10": {"on_each_member's_sign": {"agree": 7, "disagree": 0}, "on_each_pair's_order": {"agree": 19, "disagree": 0, "too_close_to_tell": 2}, "mean_difference": -0.276, "mean_absolute_difference_as_percent_of_the_mean_size": 26.9, "mean_absolute_difference_in_changes_between_members_as_percent_of_their_mean_size": 25.5}}}, {"quantity": "the largest rise on the whole way from the reactants to the products, any desorption included, in eV", "methods_and_checks": ["Plane-wave PAW DFT on slabs in the DFT code, with no zero-point terms. A learned potential proposed the structures, r²SCAN+rVV10 converged them, and any other method is a single point on those. Too few measurements were found to check this sort of step. Against the barrier to H₂'s desorption from Cu(111), derived from experiments, r²SCAN+rVV10 was 0.10 eV too high (11% of its size). On the same structures the error was 0.01 eV (1%) in rev-vdW-DF2, 0.01 eV (1%) in RPBE. The methods' agreement is therefore also counted without them."], "members": [{"member": "Br", "note": "Its own record lists a doubt.", "r²SCAN+rVV10": 2.54, "rev-vdW-DF2": 2.22, "RPBE": 1.46}, {"member": "Cl", "note": "Its own record lists a doubt.", "r²SCAN+rVV10": 2.12, "rev-vdW-DF2": 1.82, "RPBE": 1.27}, {"member": "Cp", "note": "Its own record lists a doubt.", "r²SCAN+rVV10": 3.32, "rev-vdW-DF2": 2.89, "RPBE": 1.27}, {"member": "Et", "note": "Its own record lists a doubt.", "r²SCAN+rVV10": 0.6, "rev-vdW-DF2": 0.51, "RPBE": 0.32}, {"member": "F", "note": "Its own record lists a doubt.", "r²SCAN+rVV10": 0.96, "rev-vdW-DF2": 0.76, "RPBE": 0.65}, {"member": "Me", "note": "Its own record lists a doubt.", "r²SCAN+rVV10": 0.64, "rev-vdW-DF2": 0.54, "RPBE": 0.38}, {"member": "NMe₂", "note": "Its own record lists a doubt.", "r²SCAN+rVV10": 1.59, "rev-vdW-DF2": 1.39, "RPBE": 0.93}, {"member": "OMe", "note": "Its own record lists a doubt.", "r²SCAN+rVV10": 1.09, "rev-vdW-DF2": 0.96, "RPBE": 0.84}], "agreement": {"margin": 0.03, "rev-vdW-DF2 against r²SCAN+rVV10": {"on_each_member's_sign": {"agree": 8, "disagree": 0}, "on_each_pair's_order": {"agree": 27, "disagree": 0, "too_close_to_tell": 1}, "mean_difference": -0.221, "mean_absolute_difference_as_percent_of_the_mean_size": 13.8, "mean_absolute_difference_in_changes_between_members_as_percent_of_their_mean_size": 12.3}, "RPBE against r²SCAN+rVV10": {"on_each_member's_sign": {"agree": 8, "disagree": 0}, "on_each_pair's_order": {"agree": 26, "disagree": 1, "too_close_to_tell": 1}, "mean_difference": -0.718, "mean_absolute_difference_as_percent_of_the_mean_size": 44.6, "mean_absolute_difference_in_changes_between_members_as_percent_of_their_mean_size": 57.7}}}, {"quantity": "the reaction energy, in eV", "methods_and_checks": ["Plane-wave PAW DFT on slabs in the DFT code, with no zero-point terms. A learned potential proposed the structures, r²SCAN+rVV10 converged them, and any other method is a single point on those. Too few measurements were found to check this sort of step. Against the barrier to H₂'s desorption from Cu(111), derived from experiments, r²SCAN+rVV10 was 0.10 eV too high (11% of its size). On the same structures the error was 0.01 eV (1%) in rev-vdW-DF2, 0.01 eV (1%) in RPBE. The methods' agreement is therefore also counted without them."], "members": [{"member": "Br", "note": "Its own record lists a doubt.", "r²SCAN+rVV10": 2.54, "rev-vdW-DF2": 2.22, "RPBE": 1.46}, {"member": "Cl", "note": "Its own record lists a doubt.", "r²SCAN+rVV10": 2.12, "rev-vdW-DF2": 1.82, "RPBE": 1.08}, {"member": "Cp", "note": "Its own record lists a doubt.", "r²SCAN+rVV10": 3.32, "rev-vdW-DF2": 2.89, "RPBE": 1.27}, {"member": "Et", "note": "Its own record lists a doubt.", "r²SCAN+rVV10": 0.44, "rev-vdW-DF2": 0.2, "RPBE": -0.8}, {"member": "F", "note": "Its own record lists a doubt.", "r²SCAN+rVV10": 0.68, "rev-vdW-DF2": 0.37, "RPBE": -0.13}, {"member": "Me", "note": "Its own record lists a doubt.", "r²SCAN+rVV10": 0.25, "rev-vdW-DF2": 0.06, "RPBE": -0.67}, {"member": "NMe₂", "note": "Its own record lists a doubt.", "r²SCAN+rVV10": 1.54, "rev-vdW-DF2": 1.27, "RPBE": 0.01}, {"member": "OMe", "note": "Its own record lists a doubt.", "r²SCAN+rVV10": 1.02, "rev-vdW-DF2": 0.78, "RPBE": -0.13}], "agreement": {"margin": 0.03, "rev-vdW-DF2 against r²SCAN+rVV10": {"on_each_member's_sign": {"agree": 8, "disagree": 0}, "on_each_pair's_order": {"agree": 28, "disagree": 0}, "mean_difference": -0.287, "mean_absolute_difference_as_percent_of_the_mean_size": 19.3, "mean_absolute_difference_in_changes_between_members_as_percent_of_their_mean_size": 6.3}, "RPBE against r²SCAN+rVV10": {"on_each_member's_sign": {"agree": 3, "disagree": 4, "too_close_to_tell": 1}, "on_each_pair's_order": {"agree": 25, "disagree": 2, "too_close_to_tell": 1}, "mean_difference": -1.23, "mean_absolute_difference_as_percent_of_the_mean_size": 82.5, "mean_absolute_difference_in_changes_between_members_as_percent_of_their_mean_size": 33.7}}}]}